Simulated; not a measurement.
{"what": "The least recoil energy that knocks S off a surface, as in sputtering and in the ion step of plasma atomic layer etching", "surface": "bare Mo(100), then modified (added S: 1 in the cell, or 1.3 per nm²)", "kick": "It's given to the S atom, along the outward normal.", "series": "Other records change the material, its ending, the modifier, its coverage, the kicked atoms or the angle.", "method": "Born–Oppenheimer molecular dynamics in plane-wave PAW DFT, with r²SCAN in VASP, a cutoff of 400 eV and no dipole correction. It has a shifted 2×2 mesh, Gaussian smearing of 0.2 eV, whose free energy it follows, and the PAW files Mo and S.", "search": "The kicked atoms are given one common velocity, and the rest start still, at 0 K. Velocity Verlet moves them on VASP's forces, with no thermostat and a time step that keeps each move under about 0.1 Å. As bonds stretch, the electrons are solved again from spin-polarised starts, and a lower state is taken. A trial near the threshold then goes back to about where that state became the lower. The energy that it still gains is added to the outward motion of the kicked atoms and their ligands. A trial ends once the leading atom has turned back, or has come clear, with whatever it carries, by 2.5 Å more than the covalent radii's sum and at least 4 Å, or by 0.8 Å less once it's over the whole slab and pulled by under 0.2 eV/Å. One that does neither in 1.6 ps or 700 steps, or that nears the slab's next image, counts as not leaving. One that is clear counts as leaving if it has energy to spare. That is its kinetic energy along the normal, less the binding that remains and the numerical drift of the total energy, of which a hot molecule, or one with atoms that weren't kicked, is charged only its rise's share. The binding comes from the slab and the fragment calculated apart, each neutral and as it stands. Kicks are tried until one that takes it off and one that doesn't lie within 6%. That assumes that a stronger kick never does less, which can fail where the atom runs into others or can take them with it. Where that seemed likely, a weaker kick was tried too.", "limits": "This is one site and one direction, and counts only the first flight. What leaves is taken to be neutral, and the electrons stay in their lowest state that was found. Their total spin is free to change, which a real flight may be too quick for, and would then cost more. There are no vibrations, which would spread the threshold, and no spin–orbit coupling, which would lower it for a heavy open-shell atom. It isn't the ion energy at which sputtering begins, since an ion passes on only part of its energy, and that has to be turned outwards.", "check_against_measurements": "Three thresholds in r²SCAN were checked against electron-beam damage. A threshold's largest part is the energy to free an atom, which was checked by 24 elements' cohesive energies, without zero-point or spin–orbit terms. In r²SCAN those are a mean of 0.36 eV (6%) off, and the differences between elements 0.51 eV (25%), of which 94% have the right sign. The three thresholds meet the marks that were set beforehand, but those differences miss theirs, of 20%, so a comparison between elemental solids is rough. Its bonds to other elements weren't checked.", "slab": "Mo₅₆S, over 79 Å². The slab was cut from the bulk crystal, with 7 atomic layers. The lowest 2 are held at the bulk's places. The modified layer is the lowest, in r²SCAN+rVV10 in our DFT code, of those that learned potentials proposed after 6,096 trial structures. A plasma leaves a layer that is less ordered, and often thicker. Its lattice is r²SCAN+rVV10's, from our DFT code. Its free atoms were relaxed in r²SCAN in VASP, to a largest force of 0.03 eV/Å.", "threshold_in_r²SCAN": {"eV": 7.18, "between_eV": [7.006, 7.391], "found": "where the spare energy vanishes, by interpolation", "the_S_leaves_just_above_it_as": "S", "ratio_to_the_frozen_removal_energy": 1.03}, "doubts": ["Some of these results are doubtful; see the notes after them."], "the_kicked_atoms": {"about": "In r²SCAN, before the kick. Bonds are judged by distance, up to 1.25 times the covalent radii's sum, but none is counted between a compound's cations, and only one for an H on a non-metal. Bader's charges scatter by about 0.1 e between like atoms.", "kicked_mass_Da": 32.1, "depth_of_the_S_under_the_highest_atom_Å": 0.0, "bonds_to_the_rest_Å": {"S–Mo": [2.5, 2.5, 2.54, 2.54, 2.96]}, "Bader_charges_e": {"the_kicked_S": -0.93, "mean_of_the_atoms_that_hold_it": {"Mo": 0.14}}, "the_slab's_moment_μB": 8.6}, "frozen_removal_energy": {"about": "The energy to take the kicked atoms far away with every atom frozen, theirs and the slab's, as single points on the r²SCAN structure. The slab and the free atoms are each neutral, and each the lowest that a few starting spins led to. The other methods start from r²SCAN's electronic states, and only rVV10 has long-range dispersion. Nothing relaxes, so it's more than a desorption energy.", "eV": {"r²SCAN": 6.94, "r²SCAN+rVV10": 7.12, "PBEsol": 7.39, "RPBE": 6.3}, "the_methods": "agree that it costs energy", "spread_eV": 1.08, "spread_%_of_r²SCAN's": 15.6, "moments_in_r²SCAN_μB": {"free S": 2, "the slab that is left": 8.38}, "note": "The slab that is left has 0.0 μB in PBEsol and 0.1 μB in RPBE."}, "trials_in_r²SCAN": [{"kick_eV": 7.006, "outcome": "S comes clear, but would fall back", "after_fs": 154, "steps_calculated": 49, "highest_rise_Å": 3.38, "kinetic_energy_along_the_normal_eV": 0.05, "binding_that_remains_eV": 0.3, "spare_eV": -0.18, "drift_of_the_total_energy_%_of_the_kick": -1.1}, {"kick_eV": 7.391, "outcome": "S leaves", "after_fs": 108, "steps_calculated": 40, "highest_rise_Å": 3.44, "kinetic_energy_along_the_normal_eV": 0.45, "binding_that_remains_eV": 0.29, "spare_eV": 0.22, "drift_of_the_total_energy_%_of_the_kick": -0.9}, {"kick_eV": 10.02, "outcome": "S leaves", "after_fs": 61, "steps_calculated": 38, "highest_rise_Å": 3.39, "kinetic_energy_along_the_normal_eV": 3.2, "binding_that_remains_eV": 0.29, "spare_eV": 2.93, "gained_by_changes_of_spin_state_eV": 0.29, "drift_of_the_total_energy_%_of_the_kick": -0.2}], "the_slowest_flight_that_left": {"about": "In r²SCAN, after the kick of 7.391 eV. The rise, the kinetic energy and the pull are along the normal, for the centre of mass of the kicked atoms with any ligands that hung on them, less any that have broken away. Their moment is that within the PAW spheres, which hold only part of it.", "columns": ["fs", "rise_Å", "kinetic_energy_eV", "the_cell's_potential_energy_eV", "pull_back_eV_per_Å", "moment_μB"], "rows": [[8.2, 0.53, 6.42, 0.96, 3.16, 0.0], [17.5, 1.07, 4.47, 2.86, 3.84, 0.0], [26.94, 1.51, 2.87, 4.41, 3.35, 0.01], [41.97, 2.03, 1.46, 5.73, 1.47, 0.66], [62.26, 2.56, 0.88, 6.31, 0.8, 0.82], [87.19, 3.07, 0.57, 6.65, 0.43, 0.91]], "hardest_pull_eV_per_Å": 3.86, "at_a_rise_of_Å": 0.98, "as_S_comes_clear": {"angle_from_the_normal_deg": 1, "kinetic_energy_of_its_sideways_motion_eV": 0.0, "kinetic_energy_of_the_slab_eV": 0.16, "largest_move_of_an_atom_of_the_slab_Å": 0.19}}, "least_energy_of_a_particle_that_could_give_the_kick": {"about": "By the kinematics of one elastic head-on collision, from the r²SCAN threshold. They hold only for one direct hit from behind the atom, as by an electron that has crossed a thin foil, and aren't thresholds for a plasma's ions.", "an_ion_eV": {"He": 18.2, "Ne": 7.57, "Ar": 7.27, "Kr": 8.97, "Xe": 11.4}, "an_electron_keV": 95.9}, "tests_of_the_method": {"The frozen removal energy in r²SCAN on a shifted 4×4 mesh": {"eV": 6.97, "difference_eV": 0.03, "difference_%": 0.5}}, "structure": {"about": "In Å, with atoms counted from 0.", "cell": [[8.893, 0.0, 0.0], [0.0, 8.893, 0.0], [0.0, 0.0, 24.5]], "symbols": ["Mo", "Mo", "Mo", "Mo", "Mo", "Mo", "Mo", "Mo", "Mo", "Mo", "Mo", "Mo", "Mo", "Mo", "Mo", "Mo", "Mo", "Mo", "Mo", "Mo", "Mo", "Mo", "Mo", "Mo", "Mo", "Mo", "Mo", "Mo", "Mo", "Mo", "Mo", "Mo", "Mo", "Mo", "Mo", "Mo", "Mo", "Mo", "Mo", "Mo", "Mo", "Mo", "Mo", "Mo", "Mo", "Mo", "Mo", "Mo", "Mo", "Mo", "Mo", "Mo", "Mo", "Mo", "Mo", "Mo", "S"], "positions": [[0.0, 2.223, 2.0], [2.223, 4.446, 2.0], [0.0, 6.67, 2.0], [2.223, 0.0, 2.0], [4.446, 2.223, 2.0], [6.67, 4.446, 2.0], [4.446, 6.67, 2.0], [6.67, 0.0, 2.0], [0.0, 0.0, 3.572], [2.223, 2.223, 3.572], [0.0, 4.446, 3.572], [2.223, 6.67, 3.572], [4.446, 0.0, 3.572], [6.67, 2.223, 3.572], [4.446, 4.446, 3.572], [6.67, 6.67, 3.572], [-0.001, 6.67, 5.107], [2.226, -0.004, 5.098], [0.001, 2.224, 5.107], [2.224, 4.445, 5.107], [4.442, 6.672, 5.098], [6.67, -0.002, 5.104], [4.444, 2.224, 5.104], [6.67, 4.447, 5.107], [0.005, 4.451, 6.702], [2.221, 6.668, 6.728], [0.002, -0.002, 6.711], [2.223, 2.222, 6.704], [4.444, 4.448, 6.711], [6.668, 6.669, 6.704], [4.446, -0.001, 6.721], [6.672, 2.226, 6.69], [0.017, 2.22, 8.246], [2.223, 4.457, 8.244], [0.011, 6.669, 8.244], [2.223, -0.016, 8.206], [4.444, 2.216, 8.241], [6.667, 4.463, 8.246], [4.43, 6.669, 8.206], [6.662, -0.003, 8.241], [0.012, -0.026, 9.868], [2.232, 2.181, 9.84], [0.03, 4.476, 9.85], [2.243, 6.689, 9.93], [4.425, -0.022, 9.908], [6.671, 2.225, 9.755], [4.421, 4.458, 9.868], [6.628, 6.678, 9.84], [-0.304, 6.711, 11.262], [2.222, -0.008, 11.213], [-0.142, 2.358, 11.287], [2.264, 4.143, 11.262], [4.439, 6.668, 11.213], [6.815, 0.155, 11.294], [4.602, 2.369, 11.294], [6.805, 4.304, 11.287], [6.654, 2.208, 12.713]], "held_atoms": [0, 1, 2, 3, 4, 5, 6, 7, 8, 9, 10, 11, 12, 13, 14, 15], "kicked_atoms": [56], "direction_of_the_kick": [0, 0, 1], "moves_of_over_0.2_Å_by_the_end_of_the_trial_at_7.391_eV": {"S 56": [0.0, 0.0, 3.44]}}, "notes_on_the_results": {"doubts": ["r²SCAN gives this metal's slab magnetic moments, which the real one probably lacks."]}, "run_times": ["r²SCAN relaxation in VASP (57 atoms): 2,503 s on 32 vCPUs (AMD EPYC).", "single point in VASP (r²SCAN), 7 runs (56 to 57 atoms): 1,439 to 5,610 s each on 32 vCPUs (AMD EPYC, Intel Xeon).", "single points of a free atom or molecule in VASP, in several spin states (r²SCAN) (1 atoms): 117 s on 16 vCPUs (AMD EPYC).", "a leg of a r²SCAN trajectory in VASP, 7 runs (57 atoms): 4,401 to 9,124 s each on 32 vCPUs (AMD EPYC, Intel Xeon).", "single points in VASP (r²SCAN, r²SCAN+rVV10, PBEsol, RPBE), 2 runs (56 to 57 atoms): 2,512 to 3,058 s each on 32 vCPUs (AMD EPYC).", "single points of a free atom or molecule in VASP, in several spin states (r²SCAN, r²SCAN+rVV10, PBEsol, RPBE) (1 atoms): 101 s on 16 vCPUs (AMD EPYC).", "r²SCAN single point in VASP, with Bader's charges by critic2 (57 atoms): 1,016 s on 32 vCPUs (Intel Xeon)."]}